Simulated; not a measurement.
{"formula": "La2Pd12As7", "space_group": "P-3", "property": "Bader charges", "method": {"name": "r²SCAN, with Bader's analysis of the density", "program": "our DFT code", "known_error": "In our tests on over 100 crystals, our DFT code's and VASP's mean charges of an element differed by 0.01 e in the median, and by about 0.3 e at most, in perchlorates, where our DFT code's match a calculation with all the electrons."}, "notes": ["Sites are numbered by element in the order of the structure's list, and are given only where an element's atoms differ by 0.05 e or more.", "A Bader charge is not an oxidation state: in a salt it's usually smaller, and in an alloy it also counts how the atoms share the space.", "Our own script averages the atoms' charges, and gives any maximum of the density on a bond between two like atoms of a non-metal or metalloid to those atoms.", "Electrons between the atoms, as in an electride, count as an atom's unless the density has a maximum there."], "values": {"mean_charges_e": {"La": 1.62, "Pd": -0.17, "As": -0.16}, "charges_of_unlike_sites_e": {"Pd1": -0.27, "Pd2": -0.07, "As1": 0.2, "As2": -0.22}, "mean_basin_volumes_Å3": {"La": 21.2, "Pd": 17.0, "As": 16.9}}, "structure": {"cell": {"a": 10.025, "c": 4.197}, "sites": [["La", "2d", "1/3", "2/3", 0.2536], ["Pd", "6g", 0.0572, 0.435, 0.7514], ["Pd", "6g", 0.1113, 0.2502, 0.278], ["As", "1a", 0, 0, 0], ["As", "6g", 0.1121, 0.7054, 0.7561]], "relaxed_in": "r²SCAN", "starting_structure": "a calculated one from the Alexandria database"}, "ground_state": {"method": "r²SCAN", "program": "our DFT code", "energy_above_hull_meV_per_atom": 0, "magnetic_order": "none"}, "run_times": {"this_property": ["Our DFT code, r²SCAN single point with Bader charges (21 atoms, 300 k-points): 52 s on 16 vCPUs (Intel Xeon)."]}}